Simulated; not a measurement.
{"material": "amorphous Hf₀.₉Ti₀.₁O₂ on monolayer MoS₂", "family": "amorphous insulators on monolayer channels", "design": {"channel": "MoS2", "host": "Hf", "guest": "Ti", "share": 0.1, "nitrogen": 0}, "what": "one cell of amorphous Hf₀.₉Ti₀.₁O₂", "formula": "Hf30Ti3O66", "method": "Quenched from the melt with the learned potential PET-MAD, which also gave the vibrations, and relaxed with its cell in r²SCAN (our DFT code). The gap with vibrations is from one snapshot, so its difference from the gap at rest is noisy. A gap is at Γ. It passes over one filled level for every 20 anions, and up to as many empty ones that are spread over fewer than ten atoms. The optical permittivity is from r²SCAN in VASP.", "check_against_measurements": {"summary": "This method failed its check, against 20 barriers for holes by photoemission on MoS₂ and WS₂ of one or more layers. A change of insulator was 1.31 eV off (root mean square), where 0.5 was allowed and predicting no change gives 1.28. The values were 1.0 eV off, and the worst, one each of TiO₂ and ZnO, 2.5 eV. Three changes of channel on silica were 0.95 eV off, against 0.57. Six conduction edges by internal photoemission were from 0.4 eV too low to 1.4 eV too high. These figures are from before hydrogen was tethered to the anions in the melt. The channel's gap, which the barrier for electrons subtracts, is unchecked, as are the density, the permittivity and the bonds.", "properties": {}}, "caveats": ["By our own rule, a cell is partly crystallised if its cations' strongest Bragg peak is over half a perfect crystal's. Glassy ones have 0.15 to 0.4 of it, and some lie between.", "The hybrid's gaps of these glasses can miss those of real films by about 2 eV either way. Silica's is 9.9 eV against a measured 8.9 (Afanas'ev and Stesmans, 2000)."], "quench_ps": 14.4, "partly_crystallised": false, "density_g_cm3": 8.82, "optical_permittivity_zz": 4.331, "gap_ev": {"r2scan": 3.794, "hse06": 5.05, "dielectric_dependent_pbe0": 5.632, "dielectric_dependent_pbe0_with_vibrations": 5.376}, "cations": {"Hf": {"anions_around": 6.433, "median_bond_angstrom": 2.114}, "Ti": {"anions_around": 6.0, "median_bond_angstrom": 1.958}}, "largest_force_left_ev_angstrom": 0.042, "structure_from_learned_potential": {"lattice_angstrom": [[10.696, 0.0, 0.0], [0.0, 10.696, 0.0], [0.0, 0.0, 10.696]], "sites_fractional": [["Hf", 0.3432, 0.931, 0.4754], ["O", 0.8658, 0.6416, 0.2363], ["O", 0.7987, 0.4471, 0.3647], ["O", 0.2132, 0.9338, 0.1271], ["Hf", 0.407, 0.5765, 0.2636], ["Hf", 0.0882, 0.095, 0.5492], ["Hf", 0.195, 0.7628, 0.0334], ["Hf", 0.8067, 0.0889, 0.3568], ["O", 0.3262, 0.1863, 0.1167], ["O", 0.0929, 0.5089, 0.4225], ["O", 0.8011, 0.6725, 0.9785], ["Hf", 0.6921, 0.3646, 0.2256], ["O", 0.9537, 0.5773, 0.7834], ["O", 0.6799, 0.0139, 0.4755], ["O", 0.2522, 0.6745, 0.1974], ["Hf", 0.3907, 0.3262, 0.9947], ["Hf", 0.4898, 0.1534, 0.3535], ["O", 0.901, 0.1904, 0.5034], ["Hf", 0.0842, 0.4788, 0.9053], ["O", 0.2649, 0.9201, 0.9005], ["O", 0.594, 0.5208, 0.2486], ["O", 0.0408, 0.4043, 0.2238], ["O", 0.1268, 0.2629, 0.4109], ["O", 0.0909, 0.7325, 0.6011], ["O", 0.3507, 0.2789, 0.3538], ["Hf", 0.4505, 0.6769, 0.5524], ["O", 0.536, 0.7138, 0.3512], ["O", 0.2176, 0.2227, 0.6174], ["Hf", 0.6866, 0.0199, 0.0634], ["Hf", 0.2635, 0.3766, 0.517], ["Hf", 0.3758, 0.1559, 0.6957], ["O", 0.5212, 0.9862, 0.9997], ["O", 0.7003, 0.2898, 0.727], ["O", 0.5155, 0.3503, 0.854], ["Hf", 0.0548, 0.6124, 0.2489], ["Hf", 0.9357, 0.8166, 0.5117], ["O", 0.0167, 0.9411, 0.6422], ["Hf", 0.0647, 0.9445, 0.2561], ["O", 0.4403, 0.098, 0.5205], ["O", 0.2831, 0.4622, 0.9022], ["Hf", 0.2044, 0.2921, 0.2268], ["O", 0.6144, 0.7952, 0.7963], ["O", 0.079, 0.5832, 0.0524], ["O", 0.0134, 0.0912, 0.9651], ["O", 0.6452, 0.068, 0.2428], ["Ti", 0.3376, 0.6119, 0.8293], ["Hf", 0.9479, 0.2526, 0.0664], ["O", 0.8124, 0.9236, 0.9589], ["O", 0.3903, 0.7074, 0.9633], ["O", 0.0245, 0.1409, 0.7354], ["O", 0.6649, 0.8407, 0.1696], ["O", 0.254, 0.9941, 0.6431], ["Hf", 0.9574, 0.3541, 0.3987], ["O", 0.8759, 0.9792, 0.2015], ["O", 0.5702, 0.318, 0.0787], ["Hf", 0.4595, 0.8753, 0.8685], ["Hf", 0.8387, 0.7858, 0.1121], ["O", 0.762, 0.8081, 0.3992], ["O", 0.1901, 0.0072, 0.3997], ["O", 0.3091, 0.754, 0.4636], ["O", 0.5058, 0.0177, 0.7466], ["O", 0.8068, 0.8136, 0.6639], ["O", 0.3167, 0.1813, 0.8778], ["O", 0.9588, 0.9904, 0.4191], ["O", 0.3749, 0.5215, 0.4354], ["O", 0.795, 0.0607, 0.7346], ["Hf", 0.2039, 0.0829, 0.0078], ["O", 0.6891, 0.5144, 0.8099], ["Hf", 0.7804, 0.6745, 0.8025], ["Hf", 0.0305, 0.5577, 0.6084], ["O", 0.9186, 0.3401, 0.8742], ["Hf", 0.7243, 0.618, 0.3865], ["O", 0.7687, 0.1767, 0.9942], ["Hf", 0.7005, 0.3473, 0.9253], ["O", 0.0297, 0.795, 0.1273], ["O", 0.62, 0.561, 0.5408], ["O", 0.8789, 0.6316, 0.5104], ["Hf", 0.88, 0.2484, 0.6985], ["O", 0.8073, 0.4001, 0.0769], ["O", 0.3369, 0.4327, 0.1579], ["Hf", 0.1642, 0.8431, 0.7335], ["O", 0.8618, 0.2403, 0.2532], ["O", 0.4299, 0.3231, 0.6122], ["O", 0.0318, 0.8616, 0.8669], ["O", 0.1936, 0.48, 0.6612], ["O", 0.3521, 0.7665, 0.7178], ["O", 0.5273, 0.8495, 0.5437], ["O", 0.0481, 0.7766, 0.3562], ["Hf", 0.6634, 0.9416, 0.6563], ["O", 0.0911, 0.1417, 0.1797], ["O", 0.9418, 0.3915, 0.592], ["Hf", 0.5779, 0.4253, 0.6734], ["O", 0.1231, 0.3177, 0.0143], ["O", 0.4478, 0.5584, 0.7073], ["Ti", 0.6079, 0.8764, 0.3369], ["O", 0.1748, 0.6714, 0.8511], ["O", 0.45, 0.9626, 0.3207], ["Ti", 0.935, 0.9985, 0.8356], ["O", 0.6358, 0.2611, 0.3756]]}, "structure_after_r2scan": {"lattice_angstrom": [[10.492, 0.005, -0.138], [0.005, 11.079, 0.47], [-0.138, 0.47, 10.638]], "sites_fractional": [["Hf", 0.3454, 0.9372, 0.4871], ["O", 0.8736, 0.6434, 0.2489], ["O", 0.7888, 0.4466, 0.3683], ["O", 0.2201, 0.9355, 0.1424], ["Hf", 0.4114, 0.5751, 0.236], ["Hf", 0.0838, 0.0955, 0.5453], ["Hf", 0.1726, 0.7884, 0.0382], ["Hf", 0.8004, 0.1063, 0.3484], ["O", 0.3423, 0.1909, 0.1285], ["O", 0.0809, 0.5165, 0.4377], ["O", 0.7853, 0.6561, 0.9685], ["Hf", 0.704, 0.3818, 0.2089], ["O", 0.9615, 0.5549, 0.8059], ["O", 0.6884, 0.0063, 0.4774], ["O", 0.2497, 0.6802, 0.1926], ["Hf", 0.3933, 0.3306, 0.9894], ["Hf", 0.4733, 0.1546, 0.3279], ["O", 0.8976, 0.1916, 0.4978], ["Hf", 0.0876, 0.5092, 0.9457], ["O", 0.2729, 0.9152, 0.9132], ["O", 0.6019, 0.5352, 0.2322], ["O", 0.0694, 0.4392, 0.2385], ["O", 0.1208, 0.2634, 0.4051], ["O", 0.08, 0.7187, 0.6301], ["O", 0.349, 0.2884, 0.3501], ["Hf", 0.4434, 0.6722, 0.5259], ["O", 0.5299, 0.7179, 0.343], ["O", 0.215, 0.2168, 0.613], ["Hf", 0.6944, 0.002, 0.0712], ["Hf", 0.261, 0.3761, 0.5109], ["Hf", 0.3779, 0.149, 0.6908], ["O", 0.5251, 0.9689, 0.0043], ["O", 0.6832, 0.283, 0.7112], ["O", 0.5101, 0.3564, 0.8465], ["Hf", 0.0673, 0.628, 0.2711], ["Hf", 0.9362, 0.812, 0.5159], ["O", 0.0221, 0.9335, 0.6374], ["Hf", 0.0596, 0.9613, 0.2597], ["O", 0.4403, 0.1054, 0.5101], ["O", 0.2803, 0.4692, 0.9054], ["Hf", 0.1966, 0.3031, 0.2218], ["O", 0.6195, 0.7876, 0.7963], ["O", 0.0464, 0.6276, 0.066], ["O", 0.0332, 0.0797, 0.9638], ["O", 0.6416, 0.0388, 0.248], ["Ti", 0.3545, 0.6181, 0.8382], ["Hf", 0.9373, 0.2175, 0.061], ["O", 0.8229, 0.9211, 0.9638], ["O", 0.4322, 0.6853, 0.9683], ["O", 0.019, 0.1264, 0.7284], ["O", 0.6959, 0.8304, 0.1735], ["O", 0.2565, 0.9948, 0.6493], ["Hf", 0.9578, 0.3655, 0.4002], ["O", 0.8841, 0.0432, 0.1848], ["O", 0.5705, 0.3402, 0.0737], ["Hf", 0.467, 0.8631, 0.8771], ["Hf", 0.8431, 0.7604, 0.092], ["O", 0.7587, 0.8025, 0.4086], ["O", 0.1864, 0.0142, 0.4047], ["O", 0.292, 0.7681, 0.4832], ["O", 0.5058, 0.0041, 0.7419], ["O", 0.8124, 0.8113, 0.6682], ["O", 0.3277, 0.1804, 0.8793], ["O", 0.9473, 0.9915, 0.4146], ["O", 0.3653, 0.5302, 0.4132], ["O", 0.7912, 0.0491, 0.7375], ["Hf", 0.2253, 0.0807, 0.0186], ["O", 0.6957, 0.5023, 0.7911], ["Hf", 0.7737, 0.6622, 0.7913], ["Hf", 0.0292, 0.5429, 0.6231], ["O", 0.8885, 0.2861, 0.867], ["Hf", 0.7226, 0.6202, 0.3808], ["O", 0.742, 0.1712, 0.0123], ["Hf", 0.7017, 0.3385, 0.9153], ["O", 0.0169, 0.8291, 0.1354], ["O", 0.6138, 0.5559, 0.5281], ["O", 0.8725, 0.6284, 0.5266], ["Hf", 0.8646, 0.2346, 0.6909], ["O", 0.8172, 0.3958, 0.0552], ["O", 0.336, 0.4381, 0.1464], ["Hf", 0.1673, 0.8355, 0.737], ["O", 0.8765, 0.2633, 0.2512], ["O", 0.4264, 0.3203, 0.6061], ["O", 0.0394, 0.8542, 0.8765], ["O", 0.2008, 0.4685, 0.649], ["O", 0.355, 0.7728, 0.736], ["O", 0.5301, 0.8407, 0.5353], ["O", 0.0507, 0.7859, 0.3665], ["Hf", 0.6649, 0.9341, 0.6576], ["O", 0.1062, 0.1441, 0.1757], ["O", 0.9394, 0.3828, 0.5962], ["Hf", 0.567, 0.4267, 0.6662], ["O", 0.099, 0.3339, 0.0282], ["O", 0.442, 0.5664, 0.6965], ["Ti", 0.6084, 0.8813, 0.3507], ["O", 0.1878, 0.6755, 0.8767], ["O", 0.439, 0.9692, 0.3252], ["Ti", 0.9437, 0.9937, 0.8353], ["O", 0.639, 0.2434, 0.3322]]}, "run_times": ["r²SCAN and HSE06 on the channel in our DFT code, 2 runs (3 to 12 atoms): 8 to 30 s each on 16 vCPUs (AMD EPYC, Intel Xeon).", "melt, quench and vibrations of the glass with PET-MAD, 6 runs (99 atoms): 1,401 to 1,451 s each on 4 vCPUs (AMD EPYC).", "r²SCAN relaxation of the glass in our DFT code, 6 runs (99 atoms): 182 to 562 s each on 16 vCPUs (AMD EPYC).", "levels of the glass in our DFT code, once with HSE06 and twice with dielectric-dependent PBE0, 6 runs (99 atoms): 435 to 839 s each on 16 vCPUs (AMD EPYC, Intel Xeon).", "melt and quench of the film with PET-MAD, 16 runs (123 atoms): 1,902 to 2,553 s each on 4 vCPUs (AMD EPYC).", "relaxation of the sheet on the film with PET-MAD and D3, 16 runs (159 atoms): 427 to 635 s each on 4 vCPUs (AMD EPYC).", "r²SCAN+rVV10 relaxation of the stack in our DFT code, 16 runs (159 atoms): 98 to 175 s each on 16 vCPUs (AMD EPYC, Intel Xeon)."]}